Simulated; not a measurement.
{"material": "P4/mbm Ta₃B₂(100) on P-6m2 NbN(10-10)", "family": "joints between two conductors", "design": {"substrate": "NbN P-6m2", "film": "Ta3B2", "fit": 1}, "method": "One abrupt interface between two stoichiometric slabs in vacuum, at 0 K, with the film strained to the substrate. Indices are on the axes of each space group's standard setting. Each crystal was relaxed beforehand in r²SCAN+rVV10 in VASP. The learned potential PET-MAD ranked its faces and endings, and with D3 chose the arrangement, and but for magnetic metals and some other magnets set the film's thinning and inner displacements and each slab's far face, which DFT holds as they are. r²SCAN+rVV10 in our DFT code (PAW, 480 eV, dipole correction) relaxed up to 6 Å on each side of the interface, and the same atoms of each slab alone, for up to three pairs of endings. The values are those of the pair with the highest work of separation less the cost of its two cuts, which is the potential's less what the bare slabs gain in DFT.", "check_against_measurements": {"summary": "The works were compared with published values for 30 pairs. The 6 pairs of solid elements, whose values rest on estimated surface energies, were 0.27 J/m² off (root mean square), but the 24 of a metal on a carbide, nitride or boride, mostly measured as liquid drops and then raised by 28% (the median by which the solid metals' calculated surface energies exceed their liquids' measured surface tensions), were 1.3 J/m² too high on average, and their differences hardly beat predicting none (1.15 against 1.26 J/m²). The work functions of 41 faces, nearly all of elements, were 0.31 eV off, and 0.11 eV too low on average. Works between other compounds, and the distance, are unchecked. About a fifth of the library was added after this comparison: most of its magnets, ordered alloys and semimetals, every crystal of over 24 atoms, and those with Pr, Nd or a noble gas.", "properties": {"work of separation": {"bar": "missed, with an error in a change of 1.18 J/m², against a bar of 0.45 and 1.44 for predicting no change", "least_change_taken_as_resolved": "1.45 J/m²"}, "contact potential": {"bar": "missed, with an error in a change of 0.41 eV, against a bar of 0.30 and 0.82 for predicting no change", "least_change_taken_as_resolved": "0.45 eV"}}}, "warnings": ["Nothing tests how far the two crystals would react in time, or whether this interface could be grown. Other faces, endings or oxygen contents can give very different values."], "substrate": {"formula": "NbN", "space_group": "P-6m2", "lattice_lengths_A": [2.948, 2.948, 2.873], "face": "(10-10)", "cells_in_the_ending": 1, "outer_planes_before_relaxing": "N, Nb at 0.9 Å, N at 2.6 Å", "on_the_relaxed_bare_face": "each element's outermost atom lies at a depth of 0.0 Å for N and 0.6 Å for Nb", "bare_work_function_eV": 5.58}, "film": {"formula": "Ta3B2", "space_group": "P4/mbm", "lattice_lengths_A": [6.169, 6.169, 3.28], "face": "(100)", "cells_in_the_ending": 1, "outer_planes_before_relaxing": "Ta, B at 0.4 Å, Ta at 1.1 Å, B at 1.8 Å", "on_the_relaxed_bare_face": "each element's outermost atom lies at a depth of 0.0 Å for Ta and 0.4 Å for B", "note": "The lattice lengths are the unstrained crystal's, and the bare levels the strained film's.", "bare_work_function_eV": 4.29}, "fit": "2 cells of Ta₃B₂(100) on 5 of NbN(10-10), with [010] along [1-21-6], in 42.3 Å² and 90 atoms; the film is strained by +4.9% and −0.3% in the plane and −0.7% along its normal", "values": {"work_of_separation_J_per_m2": 3.7, "shortest_distance_across_A": 1.96, "contact_potential_eV": -1.28}, "standard_errors": {}, "definitions": {"work_of_separation_J_per_m2": "The energy to part the interface into two relaxed slabs, with the film still strained.", "shortest_distance_across_A": "The shortest distance between an atom of the substrate and one of the film.", "contact_potential_eV": "The film's work function less the substrate's, on the bare faces that join."}, "search": ["the learned potential PET-MAD, with D3's dispersion, relaxed 30 placings of 3 pairs of endings, and has a work of separation of 4.04 J/m² for this one", "NbN ends, before relaxing and in one cell of its face, in N, Nb at 0.9 Å, N at 2.6 Å", "Ta₃B₂ ends, before relaxing and in one cell of its face, in Ta, B at 0.4 Å, Ta at 1.1 Å, B at 1.8 Å"], "other_endings": ["in the same DFT with Ta₃B₂ ending in B, Ta at 0.4 Å, Ta at 1.3 Å, B at 1.7 Å, which ranks 0.18 J/m² behind: contact potential −0.97 eV and work of separation 3.79 J/m², with a bare work function of 4.61 eV for Ta₃B₂ and B–N nearest across (its joined cell's furthest atom, of Ta, moved 0.30 Å)", "in the same DFT with Ta₃B₂ ending in Ta, B at 0.7 Å, Ta at 1.1 Å, Ta at 2.0 Å, which ranks 0.59 J/m² behind: contact potential −1.91 eV and work of separation 3.40 J/m², with a bare work function of 3.67 eV for Ta₃B₂ and Ta–N nearest across (its joined cell's furthest atom, of Ta, moved 0.83 Å)"], "bonding": "shortest distance across 1.96 Å (Ta–N, the film's atom first); contacts within 1.17 times their covalent radii and 0.7 Å of both atoms' shortest: Ta–N 14.2 per nm² at 1.96–2.41 Å, Ta–Nb 2.4 per nm² at 2.81 Å", "structure": {"cell_A": [[-5.746, 2.948, 0.0], [-2.873, -5.896, 0.0], [0.0, 0.0, 38.4]], "symbols": "Nb N Nb N Nb N Nb N Nb N Nb N Nb N Nb N Nb N Nb N Nb N Nb N Nb N Nb N Nb N Nb N Nb N Nb N Nb N Nb N Nb N Nb N Nb N Nb N Nb N Ta B Ta B Ta Ta B Ta B Ta Ta B Ta B Ta Ta B Ta B Ta Ta B Ta B Ta Ta B Ta B Ta Ta B Ta B Ta Ta B Ta B Ta", "substrate_atoms": 50, "positions_from_the_learned_potential_A": [[-5.75, -0.0, 7.41], [-4.31, -1.48, 8.25], [-5.75, -1.48, 9.94], [-4.31, -2.95, 10.8], [-5.75, -0.0, 12.5], [-4.31, -1.47, 13.35], [-5.74, -1.48, 15.04], [-4.3, -2.96, 15.9], [-5.72, -2.96, 17.58], [-4.4, -1.47, 18.26], [-5.75, 2.95, 7.41], [-4.31, 1.47, 8.25], [-5.75, 1.47, 9.94], [-4.31, -0.0, 10.8], [-5.75, 2.95, 12.5], [-4.31, 1.47, 13.35], [-5.75, 1.48, 15.05], [-4.3, -0.0, 15.88], [-5.76, 0.04, 17.57], [-4.28, 1.48, 18.15], [-2.87, -0.0, 7.41], [-1.44, -1.48, 8.25], [-2.87, -1.48, 9.94], [-1.44, -2.95, 10.8], [-2.87, -0.0, 12.5], [-1.44, -1.47, 13.35], [-2.87, -1.47, 15.07], [-1.45, -2.95, 15.91], [-2.88, -2.95, 17.67], [-1.46, -1.49, 18.44], [-5.75, -2.95, 7.41], [-4.31, -4.43, 8.25], [-2.87, 1.47, 9.94], [-1.44, -0.0, 10.8], [-5.75, -2.95, 12.5], [-4.31, -4.42, 13.35], [-2.87, 1.47, 15.06], [-1.45, -0.0, 15.94], [-2.87, -0.03, 17.7], [-4.18, -4.43, 18.44], [-2.87, -2.95, 7.41], [-7.18, -1.48, 8.25], [-2.87, -4.42, 9.94], [-7.18, -2.95, 10.8], [-2.87, -2.95, 12.5], [-7.18, -1.47, 13.35], [-2.87, -4.42, 15.06], [-7.18, -2.94, 15.89], [-2.87, -5.89, 17.65], [-7.19, -1.49, 18.51], [-1.37, 0.25, 30.99], [-7.91, -1.9, 30.54], [-5.53, -3.14, 30.21], [-3.35, -4.25, 29.34], [-5.22, 2.24, 28.98], [-2.37, 0.77, 28.13], [-6.13, -2.83, 27.72], [-2.66, -4.61, 27.02], [-4.91, -3.45, 26.37], [-4.39, 1.8, 25.95], [-1.51, 0.33, 25.06], [-7.78, -1.98, 24.63], [-5.53, -3.13, 23.99], [-3.25, -4.3, 23.31], [-5.27, 2.27, 22.87], [-2.29, 0.73, 22.08], [-6.19, -2.78, 21.75], [-2.84, -4.51, 20.36], [-5.04, -3.41, 20.61], [-4.23, 1.69, 20.11], [-2.81, -2.69, 30.99], [-6.47, 1.04, 30.54], [-4.1, -0.19, 30.21], [-1.92, -1.3, 29.34], [-6.66, -0.71, 28.98], [-3.81, -2.17, 28.13], [-4.7, 0.12, 27.72], [-1.22, -1.66, 27.02], [-3.48, -0.5, 26.37], [-5.82, -1.15, 25.95], [-2.95, -2.62, 25.06], [-6.34, 0.96, 24.62], [-4.09, -0.19, 23.99], [-1.81, -1.36, 23.3], [-6.7, -0.69, 22.86], [-3.72, -2.22, 22.05], [-4.8, 0.15, 21.74], [-1.28, -1.61, 20.5], [-3.55, -0.41, 20.64], [-5.6, -1.29, 20.03]], "relaxed_positions_A": [[-5.75, -0.0, 7.41], [-4.31, -1.48, 8.25], [-5.75, -1.48, 9.94], [-4.31, -2.95, 10.8], [-5.75, 0.0, 12.5], [-4.31, -1.47, 13.35], [-5.75, -1.47, 15.04], [-4.3, -2.96, 15.89], [-5.72, -2.96, 17.58], [-4.4, -1.46, 18.23], [-5.75, 2.95, 7.41], [-4.31, 1.47, 8.25], [-5.75, 1.47, 9.94], [-4.31, -0.0, 10.8], [-5.75, 2.95, 12.5], [-4.31, 1.47, 13.35], [-5.75, 1.48, 15.05], [-4.3, -0.0, 15.88], [-5.76, 0.05, 17.56], [-4.3, 1.49, 18.13], [-2.87, -0.0, 7.41], [-1.44, -1.48, 8.25], [-2.87, -1.48, 9.94], [-1.44, -2.95, 10.8], [-2.87, 0.0, 12.5], [-1.44, -1.47, 13.35], [-2.87, -1.47, 15.06], [-1.45, -2.95, 15.91], [-2.88, -2.94, 17.65], [-1.48, -1.48, 18.42], [-5.75, -2.95, 7.41], [-4.31, -4.43, 8.25], [-2.87, 1.47, 9.94], [-1.44, -0.0, 10.8], [-5.75, -2.95, 12.5], [-4.31, -4.42, 13.35], [-2.87, 1.47, 15.05], [-1.45, 0.0, 15.93], [-2.88, -0.02, 17.68], [-4.16, -4.43, 18.43], [-2.87, -2.95, 7.41], [-7.18, -1.48, 8.25], [-2.87, -4.42, 9.94], [-7.18, -2.95, 10.8], [-2.87, -2.95, 12.5], [-7.18, -1.47, 13.35], [-2.88, -4.42, 15.06], [-7.17, -2.93, 15.9], [-2.87, -5.89, 17.63], [-7.19, -1.48, 18.49], [-1.37, 0.23, 30.96], [-7.91, -1.93, 30.52], [-5.53, -3.17, 30.18], [-3.36, -4.28, 29.31], [-5.22, 2.21, 28.96], [-2.38, 0.75, 28.1], [-6.13, -2.85, 27.69], [-2.66, -4.63, 26.99], [-4.92, -3.48, 26.34], [-4.39, 1.78, 25.93], [-1.52, 0.3, 25.03], [-7.78, -2.0, 24.58], [-5.55, -3.15, 23.98], [-3.24, -4.33, 23.26], [-5.3, 2.26, 22.85], [-2.3, 0.72, 22.07], [-6.19, -2.82, 21.74], [-2.8, -4.56, 20.4], [-5.03, -3.44, 20.53], [-4.22, 1.64, 20.08], [-2.81, -2.72, 30.96], [-6.47, 1.02, 30.52], [-4.1, -0.22, 30.18], [-1.92, -1.33, 29.31], [-6.66, -0.74, 28.96], [-3.81, -2.2, 28.1], [-4.7, 0.09, 27.69], [-1.22, -1.69, 26.99], [-3.48, -0.53, 26.34], [-5.82, -1.17, 25.93], [-2.95, -2.64, 25.03], [-6.35, 0.94, 24.58], [-4.11, -0.21, 23.98], [-1.81, -1.39, 23.26], [-6.71, -0.71, 22.82], [-3.72, -2.23, 22.01], [-4.75, 0.08, 21.72], [-1.25, -1.63, 20.48], [-3.52, -0.44, 20.56], [-5.59, -1.32, 20.02]], "largest_force_eV_per_A": 0.064}, "run_times": ["structure search with the learned potential PET-MAD and D3 (90 atoms): 153 s on 16 vCPUs (AMD EPYC).", "r²SCAN+rVV10 relaxation of a slab in our DFT code, 7 runs (40 to 90 atoms): 40 to 356 s each on 16 vCPUs (AMD EPYC, Intel Xeon).", "r²SCAN+rVV10 single point of a slab in our DFT code, 7 runs (40 to 90 atoms): 24 to 166 s each on 16 vCPUs (AMD EPYC, Intel Xeon)."]}